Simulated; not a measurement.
{"what": "Decomposition of CH3CH(CH3)NCHCHO in the gas", "formula": "C5H9NO", "about": "The first step by which one uncharged molecule falls into two, in the gas, which competes with atomic layer deposition. Routes of several steps, chains of radicals, reactions between molecules and those on surfaces weren't searched, and any of them can be far faster. The molecule is a precursor, a co-reactant or a possible by-product of a cycle that deposits a conductor, and may never have been made. Formulas show which atoms are joined, and no multiple bonds.", "method": {"program": "The DFT code, in Gaussian basis sets, with all electrons and scalar relativity (X2C), but for the values that are marked as in plane waves.", "search": "The learned potential OrbMol-v2 searched each species' shapes, conformers and spins. It also ranked the breaking of every bond outside a ring, and the usual eliminations, in which an atom or group moves through a ring of up to six to another that then leaves. It sought the saddles of up to six with low products. DFT followed the loss of each ligand from a metal, and what the potential found likeliest of the rest. Retro-ene steps, those that break two bonds of a ring, and most within one alkyl group weren't searched.", "structures": "The lowest few forms of each low spin, and the saddles, were relaxed in PBE0-D3(BJ), which also gave the harmonic vibrations. That used x2c-TZVPPall on C and H, and the energies' basis on other atoms.", "energies": "Single points on those structures, each with a search for lower electronic states, in x2c-TZVPPall (quadruple zeta from K on) with added diffuse functions, and with no counterpoise correction. Open shells are unrestricted, and so is a singlet where that lowers it. Each species has the spin that is lowest in ωB97M-V, which is the main method, and a saddle has the molecule's. ωB97M(2) is a double hybrid, which can fail badly for a partly filled d shell.", "CCSD(T)": "On restricted Hartree–Fock orbitals, in x2c-TZVPPall, plus MP2's change on going to x2c-QZVPPall with added diffuse functions. Hf to Hg instead have cc-pwCVTZ-PP and cc-pwCVQZ-PP, with core potentials. The valence is correlated, with any shells just under it. It isn't extrapolated to a complete basis.", "plane_waves": "Four functionals that are used on metals' surfaces are shown for comparison, and enter no rate. They are PAW single points on the same structures and spins, with 10 Å or more between periodic images, and cutoffs centred on 510 or 570 eV. RPBE has no dispersion, and optB88-vdW is close kin to rev-vdW-DF2, so their agreement shows little.", "thermal_terms": "An ideal gas of rigid rotors with unscaled harmonic vibrations, in one conformer. The entropy of modes under about 100 cm⁻¹ is damped by Grimme's formula. All the methods share these terms, and the spin–orbit shift.", "charges_and_bond_orders": "Intrinsic charges come from the DFT code's own form of intrinsic atomic orbitals, and bond orders are Wiberg–Mayer indices in similar orbitals.", "rates": "A channel with a saddle has transition-state theory's rate, with no tunnelling. One without is a rough ceiling, as no path was calculated: the equilibrium constant, times the rate at which its products would rejoin at every collision of hard spheres 5 Å across. That ceiling and kT/h cap every channel. A barrier to rejoining, a change of spin or the need to line up can make the real rate lower by powers of ten. Each is then slowed to 100 Pa of N2 by Lindemann and Hinshelwood's formula, with strong collisions and harmonic states. They're forward rates alone, and an error of 10 kJ/mol changes one 8-fold at 300 °C. The shared entropies' error can be tenfold too, and isn't in the spread."}, "check_against_measurements": "On 36 measured main-group bond enthalpies (nearly all to H, halogens or alkyls, and none of them to Ga or In), ωB97M-V is off by a mean of 10 kJ/mol (3.1%), and passes the marks that were set beforehand. Against 5 measured rates of silanes' and aluminium alkyls' eliminations at high pressure, the rates were off by a mean factor of 18.1 in ωB97M-V, 19.8 in PBE0-D3(BJ) and 86.0 in r²SCAN-D4. As free-energy barriers, in ωB97M-V, 8 differences between them of over 0.2 eV (0.68 on average) were 29% off, and 100% had the right sign. So ωB97M-V missed our pass mark (tenfold, with differences under 50% off and 85% right in sign). No transition metal's rate was checked, nor the slowing at low pressure.", "searched": {"starts_of_the_molecule": 32, "channels_ranked_by_the_learned_potential": 10, "saddles_sought": 1, "saddles_that_it_found": 0}, "doubts": ["A molecule with a ring or a multiple bond often falls apart fastest by a shift of hydrogen, a retro-ene step or its ring's opening, which the total lacks.", "Some of these results are doubtful; see the notes after them."], "channels": [{"reaction": "CH3CH(CH3)NCHCHO → CH3CHNCHCHO + CH3", "how": "a covalent bond breaks", "products_less_the_molecule": {"enthalpy_at_298_K_kJ_per_mol": {"ωB97M-V": 291.2, "PBE0-D3(BJ)": 273.0, "r²SCAN-D4": 246.2, "ωB97M(2)": 302.8, "CCSD(T)": 297.7}, "agreement": "They agree on its sign, and span 57 kJ/mol, or 19% of ωB97M-V's.", "the_same_in_plane_waves": {"rev-vdW-DF2": 273.2, "r²SCAN+rVV10": 248.3, "optB88-vdW": 266.8, "RPBE": 237.0}, "PBE0-D3(BJ)_entropy_at_298_K_and_1_bar_J_per_mol_K": 172}, "ceiling_on_the_forward_rate_at_300_°C": {"log10_per_s_in_100_Pa_of_N2": {"ωB97M-V": -7.4, "PBE0-D3(BJ)": -5.7, "r²SCAN-D4": -3.3, "ωB97M(2)": -8.4, "CCSD(T)": -8.0}, "in_ωB97M-V": {"at_high_pressure": {"log10_per_s": -7.4, "Arrhenius_energy_kJ_per_mol": 292, "log10_of_the_prefactor_per_s": 19.2}, "log10_of_the_share_of_10_Pa_of_this_reactant_that_this_step_alone_would_split_at_equilibrium": -6.7}}}, {"reaction": "CH3CH(CH3)NCHCHO → CH3C(CH3)NCHCHO + H", "how": "a covalent bond breaks", "products_less_the_molecule": {"enthalpy_at_298_K_kJ_per_mol": {"ωB97M-V": 320.4, "PBE0-D3(BJ)": 298.8, "r²SCAN-D4": 289.4, "ωB97M(2)": 331.6, "CCSD(T)": 336.2}, "agreement": "They agree on its sign, and span 47 kJ/mol, or 15% of ωB97M-V's.", "the_same_in_plane_waves": {"rev-vdW-DF2": 298.4, "r²SCAN+rVV10": 289.7, "optB88-vdW": 296.4, "RPBE": 284.2}, "PBE0-D3(BJ)_entropy_at_298_K_and_1_bar_J_per_mol_K": 124}, "ceiling_on_the_forward_rate_at_300_°C": {"log10_per_s_in_100_Pa_of_N2": {"ωB97M-V": -12.0, "PBE0-D3(BJ)": -10.0, "r²SCAN-D4": -9.2, "ωB97M(2)": -13.0, "CCSD(T)": -13.5}, "in_ωB97M-V": {"at_high_pressure": {"log10_per_s": -12.0, "Arrhenius_energy_kJ_per_mol": 323, "log10_of_the_prefactor_per_s": 17.4}, "log10_of_the_share_of_10_Pa_of_this_reactant_that_this_step_alone_would_split_at_equilibrium": -9.3}}}, {"reaction": "CH3CH(CH3)NCHCHO → CH3CHCH2 + NHCHCHO", "how": "an elimination", "products_less_the_molecule": {"enthalpy_at_298_K_kJ_per_mol": {"ωB97M-V": 95.3, "PBE0-D3(BJ)": 108.2, "r²SCAN-D4": 102.8, "ωB97M(2)": 99.8, "CCSD(T)": 94.2}, "agreement": "They agree on its sign, and span 14 kJ/mol, or 15% of ωB97M-V's.", "the_same_in_plane_waves": {"rev-vdW-DF2": 98.6, "r²SCAN+rVV10": 106.1, "optB88-vdW": 95.3, "RPBE": 67.5}, "PBE0-D3(BJ)_entropy_at_298_K_and_1_bar_J_per_mol_K": 176}, "saddle": "In 48 tries the learned potential found no saddle that joins these, which doesn't show that there is none. It has no rate."}], "these_channels_together": {"conditions": "10 Pa of the vapour in 100 Pa of N2. In ωB97M-V at 300 °C the fastest is CH3CH(CH3)NCHCHO → CH3CHNCHCHO + CH3, which has only a ceiling. It's for single molecules, with no oligomer counted.", "fastest_of_them_at_300_°C": "the same in every method", "log10_of_the_ceiling_on_the_forward_rate_per_s": {"100 °C": {"ωB97M-V": -21.7, "PBE0-D3(BJ)": -19.1, "r²SCAN-D4": -15.3, "ωB97M(2)": -23.3, "CCSD(T)": -22.6}, "200 °C": {"ωB97M-V": -13.0, "PBE0-D3(BJ)": -11.0, "r²SCAN-D4": -8.1, "ωB97M(2)": -14.3, "CCSD(T)": -13.7}, "300 °C": {"ωB97M-V": -7.4, "PBE0-D3(BJ)": -5.7, "r²SCAN-D4": -3.3, "ωB97M(2)": -8.4, "CCSD(T)": -8.0}, "400 °C": {"ωB97M-V": -3.4, "PBE0-D3(BJ)": -2.0, "r²SCAN-D4": 0.0, "ωB97M(2)": -4.3, "CCSD(T)": -3.9}}, "spread_across_methods_in_powers_of_ten": {"100 °C": 7.9, "200 °C": 6.2, "300 °C": 5.2, "400 °C": 4.4}, "°C_at_which_the_ceiling_on_the_forward_rate_reaches_0.01_per_s": {"ωB97M-V": 445, "PBE0-D3(BJ)": 400, "r²SCAN-D4": 335, "ωB97M(2)": 475, "CCSD(T)": 460}, "°C_at_which_CH3CH(CH3)NCHCHO → CH3CHNCHCHO + CH3_alone_would_split_1%_of_10_Pa_of_its_reactant_at_equilibrium": {"ωB97M-V": 610, "PBE0-D3(BJ)": 555, "r²SCAN-D4": 475, "ωB97M(2)": 645, "CCSD(T)": 630}}, "species": [{"species": "CH3CH(CH3)NCHCHO", "spin_in_ωB97M-V": "singlet", "in_PBE0-D3(BJ)": {"bond_lengths_Å": {"C–H": [1.09, 1.1, 1.11], "C–C": [1.48, 1.52], "C–N": [1.26, 1.45], "C–O": [1.2]}, "dipole_moment_D": 3.19, "highest_filled_level_eV": -7.6, "orbital_gap_eV": 5.42, "zero_point_energy_kJ_per_mol": 353.4, "entropy_at_298_K_J_per_mol_K": 366, "atoms_Å": "C 0.000 0.000 0.000; H -0.957 0.180 -0.493; H -0.045 -0.965 0.508; H 0.151 0.778 0.749; C 1.126 -0.001 -1.022; H 2.082 -0.172 -0.504; C 0.926 -1.089 -2.067; H 1.738 -1.089 -2.794; H 0.893 -2.068 -1.585; H -0.013 -0.930 -2.601; N 1.135 1.280 -1.693; C 2.166 2.002 -1.612; H 3.074 1.727 -1.061; C 2.172 3.315 -2.301; H 1.236 3.548 -2.843; O 3.112 4.064 -2.275"}}, {"species": "CH3", "spin_in_ωB97M-V": "doublet", "in_PBE0-D3(BJ)": {"bond_lengths_Å": {"C–H": [1.08]}, "atoms_Å": "C 0.000 0.000 0.000; H 0.208 0.568 0.894; H -0.318 -1.029 0.076; H 0.110 0.460 -0.970"}}, {"species": "CH3CHNCHCHO", "spin_in_ωB97M-V": "doublet", "in_PBE0-D3(BJ)": {"bond_lengths_Å": {"C–H": [1.09, 1.1], "C–C": [1.44, 1.48], "C–N": [1.3, 1.33], "C–O": [1.22]}, "atoms_Å": "C 0.000 0.000 0.000; H -0.768 -0.234 -0.744; H 0.578 0.835 -0.409; H -0.477 0.310 0.928; C 0.872 -1.170 0.227; H 1.413 -1.581 -0.635; N 1.007 -1.708 1.400; C 1.810 -2.766 1.537; H 2.359 -3.194 0.694; C 1.970 -3.375 2.832; H 1.391 -2.901 3.646; O 2.685 -4.340 3.029"}}, {"species": "CH3C(CH3)NCHCHO", "spin_in_ωB97M-V": "doublet", "in_PBE0-D3(BJ)": {"bond_lengths_Å": {"C–H": [1.08, 1.09, 1.1], "C–C": [1.43, 1.49], "C–N": [1.27, 1.33], "C–O": [1.23]}, "atoms_Å": "C 0.000 0.000 0.000; H -0.699 0.303 0.777; H -0.580 -0.264 -0.888; H 0.654 0.835 -0.261; C 0.812 -1.179 0.424; C 2.022 -1.499 -0.386; H 2.712 -0.651 -0.391; H 1.732 -1.675 -1.425; H 2.528 -2.380 0.002; N 0.553 -1.889 1.451; C -0.578 -2.007 2.143; H -0.500 -2.090 3.222; C -1.852 -2.214 1.521; H -2.683 -2.406 2.224; O -2.045 -2.193 0.311"}}, {"species": "H", "spin_in_ωB97M-V": "doublet"}, {"species": "CH3CHCH2", "spin_in_ωB97M-V": "singlet", "in_PBE0-D3(BJ)": {"bond_lengths_Å": {"C–H": [1.08, 1.09], "C–C": [1.32, 1.49]}, "atoms_Å": "C 0.000 0.000 0.000; H 0.525 0.502 0.806; H -0.525 0.626 -0.711; C 0.003 -1.321 -0.107; H -0.538 -1.779 -0.932; C 0.697 -2.253 0.824; H 1.432 -2.864 0.292; H 1.212 -1.713 1.619; H -0.012 -2.948 1.284"}}, {"species": "NHCHCHO", "spin_in_ωB97M-V": "singlet", "in_PBE0-D3(BJ)": {"bond_lengths_Å": {"N–H": [1.02], "C–N": [1.26], "C–H": [1.09, 1.11], "C–C": [1.49], "C–O": [1.2]}, "atoms_Å": "N 0.000 0.000 0.000; H -0.488 0.620 0.644; C 0.602 -0.928 0.610; H 0.621 -1.079 1.694; C 1.364 -1.920 -0.199; H 1.327 -1.742 -1.291; O 1.966 -2.835 0.294"}}], "relaxed_again_in_plane_waves": {"method": "From the same search, relaxed in rev-vdW-DF2 with the spin held, and with vibrations by finite differences. Its entropy is harmonic, at 1 bar, with softer modes raised to 50 cm⁻¹.", "species": [{"species": "CH3CH(CH3)NCHCHO", "in_rev-vdW-DF2": {"spin": "singlet", "entropy_at_298_K_J_per_mol_K": 373, "wavenumbers_cm⁻¹_(imaginary_as_negative)": "52 148 156 189 217 251 302 411 462 475 590 828 891 912 925 936 1002 1085 1096 1136 1160 1264 1305 1324 1344 1349 1364 1429 1437 1442 1461 1637 1713 2820 2852 2913 2949 2952 3024 3024 3026 3028"}}]}, "notes_on_the_results": {"doubts": ["The total lacks CH3CH(CH3)NCHCHO → CH3CHCH2 + NHCHCHO, which has no rate but may be faster."]}, "run_times": ["search over shapes, conformers and spins, with the learned potential OrbMol-v2, 6 runs (4 to 16 atoms): 16 to 58 s each on 4 vCPUs (AMD EPYC, Intel Xeon).", "rev-vdW-DF2 relaxations and vibrations in plane waves, in the DFT code (16 atoms): 1,059 s on 8 vCPUs (AMD EPYC).", "single points in four functionals in plane waves, in the DFT code, 8 runs (1 to 16 atoms): 67 to 229 s each on 8 vCPUs (AMD EPYC, Intel Xeon).", "PBE0-D3(BJ) relaxations and vibrations, in the DFT code (16 atoms): 53 s on 8 vCPUs (Intel Xeon).", "single points in four functionals, with PBE0's charges and bond orders, in the DFT code (16 atoms): 55 s on 8 vCPUs (Intel Xeon).", "survey of the ways to fall apart, with the learned potential OrbMol-v2 (16 atoms): 42 s on 4 vCPUs (AMD EPYC).", "CCSD(T) in a triple-zeta basis, and MP2 in a quadruple-zeta one, in the DFT code, 3 runs (12 to 16 atoms): 99 to 747 s each on 16 vCPUs (AMD EPYC, Intel Xeon).", "PBE0-D3(BJ) relaxations and vibrations, in the DFT code, 6 runs (1 to 15 atoms): 3 to 298 s each on 4 vCPUs (AMD EPYC, Intel Xeon).", "single points in four functionals, with PBE0's charges and bond orders, in the DFT code, 6 runs (1 to 15 atoms): 4 to 156 s each on 4 vCPUs (AMD EPYC, Intel Xeon).", "CCSD(T) in a triple-zeta basis, and MP2 in a quadruple-zeta one, in the DFT code, 2 runs (1 to 4 atoms): 2 to 4 s each on 4 vCPUs (AMD EPYC).", "search for a saddle point, with the learned potential OrbMol-v2 (16 atoms): 335 s on 4 vCPUs (AMD EPYC).", "CCSD(T) in a triple-zeta basis, and MP2 in a quadruple-zeta one, in the DFT code, 2 runs (7 to 9 atoms): 7 to 17 s each on 8 vCPUs (AMD EPYC, Intel Xeon)."]}